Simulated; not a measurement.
{"formula": "Cu3S2Cl2", "space_group": "P2/m", "property": "Bader charges", "method": {"name": "r²SCAN, with Bader's analysis of the density", "program": "our DFT code", "known_error": "In our tests on over 100 crystals, our DFT code's and VASP's mean charges of an element differed by 0.01 e in the median, and by about 0.3 e at most, in perchlorates, where our DFT code's match a calculation with all the electrons."}, "notes": ["Sites are numbered by element in the order of the structure's list, and are given only where an element's atoms differ by 0.05 e or more.", "A Bader charge is not an oxidation state: in a salt it's usually smaller, and in an alloy it also counts how the atoms share the space.", "Our own script averages the atoms' charges, and gives any maximum of the density on a bond between two like atoms of a non-metal or metalloid to those atoms.", "Electrons between the atoms, as in an electride, count as an atom's unless the density has a maximum there.", "The remaining notes are on the crystal's structure and ground state.", "r²SCAN binds monovalent Cu in halides too weakly against divalent Cu and the metal, by 0.3 to 0.5 eV for each Cu atom in our tests against measurement. So it makes the real CuCl, CuBr and CuI unstable, and halides with less Cu too stable."], "caution": "The crystal's structure or ground state is in some doubt; see the notes after the results.", "structure": {"cell": {"a": 5.724, "b": 3.704, "c": 6.303, "beta": 108.08}, "sites": [["Cu", "1a", 0, 0, 0], ["Cu", "2n", 0.3603, 0.5, 0.6812], ["S", "2m", 0.3347, 0, 0.868], ["Cl", "2n", 0.2011, 0.5, 0.2993]], "relaxed_in": "r²SCAN", "starting_structure": "a calculated one from the Alexandria database"}, "values": {"mean_charges_e": {"Cu": 0.69, "S": -0.39, "Cl": -0.65}, "charges_of_unlike_sites_e": {"Cu1": 0.74, "Cu2": 0.66}, "mean_basin_volumes_Å3": {"Cu": 12.8, "S": 19.9, "Cl": 24.4}}, "ground_state": {"method": "r²SCAN", "program": "our DFT code", "energy_above_hull_meV_per_atom": 29, "magnetic_order": "antiferromagnetic", "kind_of_order_is_decided_in_this_method": false}, "notes_on_the_results": {"notes": ["The remaining notes are on the crystal's structure and ground state.", "The magnetic order is undecided, since the lowest states are too close to rank with confidence. Only some starts reach its moments, and DFT often gives such a metal moments that the real one lacks, so this one's may not be real."]}, "run_times": {"this_property": ["Our DFT code, r²SCAN single point with Bader charges (14 atoms, 336 k-points, spin-polarised): 61 s on 16 vCPUs (Intel Xeon)."]}}